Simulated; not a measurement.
{"formula": "SrAlCmO4", "space_group": "I4mm", "property": "refractive index and optical absorption", "method": {"name": "r²SCAN by independent particles, moved to HSE06's gap, without excitons, local fields, phonons or spin–orbit coupling", "program": "dft", "known_error": "We have no test on magnets, and in our tests on 54 other crystals with direct gaps over 1.2 eV, it missed the refractive index measured below the gap by 3% on average."}, "notes": ["In a magnet one shift for all transitions is crude, and those within an ion's own shell, which colour many such crystals, are missing. If p, d or f levels of Cm form a band edge, spin–orbit coupling mixes them, which can brighten a weak or forbidden transition, though not one that parity forbids, and can shrink the spread between polarisations. r²SCAN misplaces the f levels of Cm, so the transitions from or to them are unreliable.", "Spin–orbit coupling, which is left out, narrows the band gap by an estimated 0.31 eV, and may move the onsets by as much.", "The onsets share the error of HSE06's gap. We have no test on such magnets, and in our tests on four magnetic dioxides of actinides HSE06 missed the measured gap by 0.3 eV on average.", "The remaining notes are on the crystal's structure and ground state.", "Nearly all the compounds of Cm from which the hull is built are copies of like elements' compounds, so a missing competing phase is likelier than usual.", "The gap in r²SCAN is typically 20 to 30% too narrow, by our tests.", "With spin–orbit coupling a gap in r²SCAN is usually too narrow, so it needn't be nearer the real one than the gap without.", "r²SCAN can choose the wrong magnetic order, or give one to a crystal that really has none."], "caution": "Some of these results are doubtful; see the notes after them.", "structure": {"cell": {"a": 3.731, "c": 12.317}, "sites": [["Sr", "2a", 0, 0, 0], ["Al", "2a", 0, 0, 0.3595], ["Cm", "2a", 0, 0, 0.7156], ["O", "2a", 0, 0, 0.1955], ["O", "2a", 0, 0, 0.5213], ["O", "4b", 0, 0.5, 0.3496]], "relaxed_in": "r²SCAN", "starting_structure": "a guess, made by putting other elements into another crystal's structure, with its cell estimated from like compounds, by learned potentials and a fit to DFT's volumes"}, "values": {"refractive_index_at_long_wavelengths": 1.98, "electronic_permittivity": 3.91, "refractive_index_at_589_nm": 2.01, "refractive_index_at_589_nm_by_polarisation": {"across c": 2.0, "along c": 2.02}, "birefringence_at_long_wavelengths": 0.015, "birefringence_at_589_nm": 0.014, "abbe_number": 45, "onset_of_direct_absorption_at_1_per_μm_eV": 5.09, "onset_above_band_gap_eV": 0.29, "onset_of_direct_absorption_at_10_per_μm_eV": 5.59, "direct_absorption_at_589_nm_per_μm": 0, "efficiency_of_an_ideal_solar_cell_0.5_μm_thick_by_direct_absorption_percent": 0.0}, "ground_state": {"method": "r²SCAN", "program": "dft", "energy_above_hull_meV_per_atom": 3, "magnetic_order": "antiferromagnetic"}, "notes_on_the_results": {"notes": ["Every transition is moved up by 1.29 eV, which makes the least direct gap 4.86 eV, as in HSE06. The band gap in HSE06 is 4.80 eV, and without phonons nothing is absorbed between the two.", "The transition across r²SCAN's least direct gap is weak: its Kane energy 2|p|²/m is 0.05 eV, as a mean over polarisations (0.08 across c and 0.00 along c). The first transition at that point whose mean Kane energy is 1 eV or more lies 2.06 eV higher.", "Some polarisation reaches 1 per μm at 5.03 eV, and at 5.13 eV all of them do, a spread of 0.10 eV. By axis, it is first reached at 5.12 eV across c and 5.03 eV along c.", "Up to 12 eV, the mean ε₂, smoothed by 0.1 eV, has peaks of 4.1 at 7.8 eV and 5.1 at 11.3 eV.", "The order of its spins splits polarisations that the given structure makes alike, so the spread of the onsets is unsure, and the birefringence may owe something to that order."]}, "run_times": {"this_property": ["HSE06 single point with band energies (14 atoms, 36 k-points, bands at 3 k-points, spin-polarised): 85 s on 16 vCPUs (Intel Xeon).", "r²SCAN single point with independent-particle optics, 2 runs (14 atoms, 200 k-points, spin-polarised): 2.2 min (1 k-point for the optics, 58 empty bands) and 32 min (73 empty bands, k·p interpolation between the k-points) on 4 vCPUs (Intel Xeon).", "Together these used 2.6 vCPU-hours."]}}